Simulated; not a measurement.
{"reaction": "Rh(EtCp)(cod) + H2 → RhH(cod) + EtCpH", "what": "Exchange of EtCp in (1,5-cyclooctadiene)(ethylcyclopentadienyl)rhodium with H2, in the gas", "ligands": {"EtCp": "ethylcyclopentadienyl", "cod": "1,5-cyclooctadiene"}, "about": "Each species is calculated as one uncharged molecule in vacuum, in its lowest form found, whatever its form in a real solid, liquid or vapour. Molecules are chosen to fill series, and some have never been made.", "series": ["Exchange of X in Rh(cod)X with H2, in the gas"], "method": {"program": "The DFT code, in Gaussian basis sets, with all electrons and scalar relativity (X2C).", "structures": "Shapes, conformers and spins were searched with the learned potential OrbMol-v2. The lowest few of each spin were then relaxed in PBE0-D3(BJ), which also gave the harmonic vibrations. That used x2c-TZVPPall on C and H, and the energies' basis on other atoms.", "energies": "Single points on those structures, each with a search for lower electronic states, in x2c-TZVPPall (quadruple zeta from K on) with added diffuse functions, and with no counterpoise correction. Open shells are unrestricted, and so is a singlet where that lowers it. Each species has the spin that is lowest in ωB97M-V, which is the main method. ωB97M(2) is a double hybrid. Its second-order term can fail badly for a partly filled d shell, above all in the first row.", "CCSD(T)": "On restricted Hartree–Fock orbitals, in x2c-TZVPPall, plus MP2's change on going to x2c-QZVPPall with added diffuse functions. Hf to Hg instead have cc-pwCVTZ-PP and cc-pwCVQZ-PP, with core potentials. The valence is correlated, with any shells just under it, and the rest is frozen. It isn't extrapolated to a complete basis.", "thermal_terms": "An ideal gas at 1 bar, of rigid rotors with PBE0-D3(BJ)'s unscaled harmonic vibrations. The entropy of modes under about 100 cm⁻¹ is damped by Grimme's formula. Only one conformer counts, so entropies and free energies of floppy molecules are rough. All the methods share these terms, and the spin–orbit shift.", "charges_and_bond_orders": "Intrinsic charges and spin populations come from the DFT code's own form of intrinsic atomic orbitals, and bond orders are Wiberg–Mayer indices in similar orbitals.", "spin_orbit_coupling": "Its shift is that of self-consistent two-component PBE0, in a triple-zeta basis with spin–orbit core potentials on heavy atoms. A light degenerate radical has its first-order lowering instead, and a free F, Cl or Br atom has its hydride's shift plus that lowering (an atom's from the DFT code's built-in PBE atom)."}, "check_against_measurements": "This reaction counts as unchecked, as the check had too few cases like it. On 30 measured exchange enthalpies (nearly all the mean, per ligand, of replacing all of a centre's halides, methyls or hydrides with HF or water), ωB97M-V is off by a mean of 5 kJ/mol (11%), and passes the marks that were set beforehand.", "check_of_the_search": "Of 139 random reactions that were searched again, with 2.5 times the effort and other random starts, 0 of 263 species and 2 of 32 saddles came out over 4 kJ/mol lower. The largest fall in a barrier was 41 kJ/mol (13%). The reaction enthalpies moved by a mean of 0.1 kJ/mol (0.04%). That leaves out 1 whose repeat hadn't ended.", "doubts": ["Some of these results are doubtful; see the notes after them."], "products_less_reactants": {"enthalpy_at_298_K_kJ_per_mol": {"ωB97M-V": 209.9, "PBE0-D3(BJ)": 205.5, "r²SCAN-D4": 208.5, "ωB97M(2)": 245.7, "CCSD(T)": 229.5}, "agreement": "The 5 values agree on its sign. They span 40 kJ/mol, or 19% of ωB97M-V's.", "its_parts_kJ_per_mol": {"ωB97M-V electronic energy": 201.4, "spin–orbit shift": -0.1, "PBE0-D3(BJ) zero-point energy": 14.6, "heating to 298 K": -5.9}, "PBE0-D3(BJ)_entropy_at_298_K_J_per_mol_K": 84, "ωB97M-V_Gibbs_energy_at_1_bar_kJ_per_mol": {"298 K": 185, "500 K": 167, "700 K": 151}, "D3(BJ)_dispersion's_part_of_PBE0's_value_kJ_per_mol": 25.5}, "barrier": {"path": "One step, in the reactant's spin, in which one molecule of the co-reactant binds to the centre, and passes a hydrogen to the leaving ligand's donor atom. No other mechanism was searched, and one may be faster. Oxidative addition followed by reductive elimination, a common path on a centre with d electrons to spare, wasn't searched.", "search": "It's the lowest found in 32 tries with the learned potential OrbMol-v2, refined in PBE0-D3(BJ). It was followed downhill to both sides in PBE0-D3(BJ) too.", "check_against_measurements": "This kind of step is unchecked, as the check had no such case. A check on 9 measured activation energies (of β-hydride elimination from alkyls of B, Al and Ga, and of the decay of SiH4, Si2H6 and GeH4) missed its marks, as only 5 gave a saddle in PBE0. With ωB97M-V added for such saddles, 9 of the same cases give one, and ωB97M-V is off by a mean of 10 kJ/mol (6.3%), and most on Si2H6, whose saddle lies under its products. Its changes between like molecules are 83% off, and too few are clear for a verdict.", "notes": ["In enthalpy the saddle lies below the separate products, so parting those takes more than this barrier."], "from_the_separate_reactants_to_the_saddle_without_tunnelling": {"enthalpy_at_298_K_kJ_per_mol": {"ωB97M-V": 167.1, "PBE0-D3(BJ)": 144.4, "r²SCAN-D4": 136.4, "ωB97M(2)": 177.0, "CCSD(T)": 171.8}, "agreement": "The 5 values agree on its sign. They span 41 kJ/mol, or 24% of ωB97M-V's.", "its_parts_kJ_per_mol": {"ωB97M-V electronic energy": 167.2, "spin–orbit shift": 0.0, "PBE0-D3(BJ) zero-point energy": 5.8, "heating to 298 K": -5.9}, "PBE0-D3(BJ)_entropy_at_298_K_J_per_mol_K": -110, "ωB97M-V_Gibbs_energy_at_1_bar_kJ_per_mol": {"298 K": 200, "500 K": 224, "700 K": 249}, "D3(BJ)_dispersion's_part_of_PBE0's_value_kJ_per_mol": -0.3}, "saddle_in_PBE0-D3(BJ)": {"imaginary_wavenumber_cm⁻¹": 1120, "breaking": [{"bond": "H–H", "length_Å": 1.171, "order": 0.29}, {"bond": "Rh–C", "length_Å": 2.732, "order": 0.07}], "forming": [{"bond": "C–H", "length_Å": 1.431, "order": 0.44}, {"bond": "Rh–H", "length_Å": 1.63, "order": 0.46}], "moving_hydrogen's_intrinsic_charge_e": 0.13, "centre's_intrinsic_charge_e": 0.51, "atoms_Å": "Rh 0.000 0.000 0.000; C 1.601 -2.050 0.834; C 1.848 -2.915 -0.280; C 1.510 -4.368 -0.330; C 0.014 -4.638 -0.473; C 2.174 -2.111 -1.354; C 2.274 -0.759 -0.940; C 2.021 -0.695 0.439; H 1.530 -2.376 1.864; H 1.881 -4.867 0.570; H 2.041 -4.820 -1.173; H -0.542 -4.236 0.376; H -0.188 -5.710 -0.527; H -0.381 -4.171 -1.377; H 2.299 -2.457 -2.372; H 2.629 0.059 -1.551; H 2.419 0.039 1.125; C -1.222 2.127 -1.692; C -0.405 2.965 -0.702; C 0.501 2.118 0.159; C 0.150 1.634 1.411; C -1.182 1.821 2.083; C -2.366 1.569 1.148; C -2.064 0.495 0.126; C -1.582 0.766 -1.164; H -2.123 2.672 -2.002; H -0.632 1.978 -2.600; H 0.200 3.685 -1.257; H -1.064 3.557 -0.065; H 1.561 2.171 -0.072; H 0.959 1.367 2.086; H -1.230 1.114 2.914; H -1.245 2.821 2.531; H -2.660 2.489 0.640; H -3.232 1.268 1.741; H -2.611 -0.434 0.254; H -1.795 0.032 -1.935; H -0.458 -1.486 -0.487; H 0.269 -1.798 0.375"}}, "rates": {"method": "Transition-state theory for this one path, with no tunnelling or recrossing, for a free precursor molecule in 100 Pa of the co-reactant. It's capped where the step or its reverse would outrun the collisions of hard spheres 5 Å across. Oxidative addition followed by reductive elimination, a common path on a centre with d electrons to spare, wasn't searched. It's the forward rate alone, in the high-pressure limit, so a small molecule at a reactor's pressure can be far slower, and a surface far faster. The rates aren't checked against measurements, and an error of 10 kJ/mol changes one 8-fold at 300 °C. The methods share their entropies, whose error can be tenfold too, and isn't in the spread.", "200 °C": {"log10_of_the_rate_per_s": {"ωB97M-V": -14.4, "PBE0-D3(BJ)": -11.9, "r²SCAN-D4": -11.9, "ωB97M(2)": -16.0, "CCSD(T)": -14.9}, "spread_across_methods_in_powers_of_ten": 4.1, "in_ωB97M-V": {"set_by": "the saddle", "ΔH_kJ_per_mol": 165, "log10_of_the_prefactor_of_exp(−ΔH/RT)_per_s": 3.8}}, "300 °C": {"log10_of_the_rate_per_s": {"ωB97M-V": -11.2, "PBE0-D3(BJ)": -9.1, "r²SCAN-D4": -8.4, "ωB97M(2)": -12.1, "CCSD(T)": -11.6}, "spread_across_methods_in_powers_of_ten": 3.7, "in_ωB97M-V": {"set_by": "the saddle", "ΔH_kJ_per_mol": 164, "log10_of_the_prefactor_of_exp(−ΔH/RT)_per_s": 3.8}}, "400 °C": {"log10_of_the_rate_per_s": {"ωB97M-V": -8.9, "PBE0-D3(BJ)": -7.2, "r²SCAN-D4": -6.5, "ωB97M(2)": -9.7, "CCSD(T)": -9.3}, "spread_across_methods_in_powers_of_ten": 3.2, "in_ωB97M-V": {"set_by": "the saddle", "ΔH_kJ_per_mol": 164, "log10_of_the_prefactor_of_exp(−ΔH/RT)_per_s": 3.8}}}, "species": [{"species": "Rh(EtCp)(cod)", "name": "(1,5-cyclooctadiene)(ethylcyclopentadienyl)rhodium", "formula": "C15H21Rh", "spin": "singlet", "spins_tried": ["singlet", "triplet"], "starts_relaxed": {"by the learned potential": 58, "by DFT, until clearly higher": 6}, "in_PBE0-D3(BJ)": {"bonds_to_the_centre": [{"ligand": "EtCp", "count": 1, "binds": "by 5 of its 5 possible donor atoms", "distances_Å": {"Rh–C": [2.212, 2.215, 2.253, 2.271, 2.283]}, "sum_of_those_bonds'_orders": 1.07, "ligand's_intrinsic_charge_e": -0.38}, {"ligand": "cod", "count": 1, "binds": "by 4 of its 4 possible donor atoms", "distances_Å": {"Rh–C": [2.096, 2.098, 2.105, 2.11]}, "sum_of_those_bonds'_orders": 2.03, "ligand's_intrinsic_charge_e": -0.35}], "angles_degrees": {"EtCp–Rh–cod": [178]}, "centre's_charge_e": {"intrinsic": 0.72, "Bader": 0.48}, "dipole_moment_D": 0.44, "highest_filled_level_eV": -5.37, "orbital_gap_eV": 5.13, "zero_point_energy_kJ_per_mol": 850.2, "entropy_at_298_K_J_per_mol_K": 506, "strongest_harmonic_infrared_bands_[cm⁻¹,km/mol]": [[3003, 140], [3062, 89], [3095, 54], [3128, 89], [3145, 45]], "atoms_Å": "Rh 0.000 0.000 0.000; C 1.252 -1.670 0.895; C 0.539 -2.211 -0.190; C -0.438 -3.340 -0.170; C -1.219 -3.464 1.127; C 0.941 -1.478 -1.356; C 1.945 -0.540 -1.002; C 2.086 -0.612 0.407; H 1.169 -1.974 1.927; H 0.099 -4.275 -0.366; H -1.131 -3.216 -1.008; H -0.556 -3.655 1.973; H -1.933 -4.288 1.076; H -1.764 -2.542 1.335; H 0.573 -1.664 -2.355; H 2.470 0.125 -1.668; H 2.759 -0.019 1.007; C -1.376 2.312 -1.354; C -0.992 2.900 0.001; C -0.094 1.958 0.781; C -0.589 1.034 1.729; C -2.049 0.826 2.044; C -2.889 0.650 0.781; C -2.076 0.034 -0.343; C -1.410 0.804 -1.325; H -2.333 2.718 -1.709; H -0.627 2.606 -2.093; H -0.479 3.854 -0.142; H -1.882 3.128 0.593; H 0.920 2.313 0.937; H 0.083 0.765 2.540; H -2.125 -0.081 2.649; H -2.435 1.642 2.670; H -3.303 1.606 0.452; H -3.750 0.014 0.996; H -2.391 -0.961 -0.645; H -1.283 0.341 -2.301"}}, {"species": "H2", "name": "hydrogen", "formula": "H2", "smiles": "[H][H]", "spin": "singlet"}, {"species": "RhH(cod)", "name": "(1,5-cyclooctadiene)hydridorhodium", "formula": "C8H13Rh", "spin": "singlet", "spins_tried": ["singlet", "triplet"], "starts_relaxed": {"by the learned potential": 46, "by DFT, until clearly higher": 3}, "in_PBE0-D3(BJ)": {"bonds_to_the_centre": [{"ligand": "H", "count": 1, "distances_Å": {"Rh–H": 1.595}, "bond_order": 0.71, "relaxed_force_constant_N_per_m": 213, "ligand's_intrinsic_charge_e": -0.27}, {"ligand": "cod", "count": 1, "binds": "by 4 of its 4 possible donor atoms", "distances_Å": {"Rh–C": [2.041, 2.046, 2.176, 2.211]}, "sum_of_those_bonds'_orders": 2.0, "ligand's_intrinsic_charge_e": -0.14}], "angles_degrees": {"H–Rh–cod": [134]}, "centre's_charge_e": {"intrinsic": 0.41, "Bader": 0.33}, "dipole_moment_D": 2.06, "highest_filled_level_eV": -5.74, "orbital_gap_eV": 4.31, "zero_point_energy_kJ_per_mol": 498.9, "entropy_at_298_K_J_per_mol_K": 381, "strongest_harmonic_infrared_bands_[cm⁻¹,km/mol]": [[1959, 346], [3011, 42], [3020, 39], [3070, 53], [3101, 34]], "atoms_Å": "Rh 0.000 0.000 0.000; H -0.154 -1.515 -0.474; C 1.824 0.113 2.304; C 1.391 1.584 2.217; C 0.240 1.797 1.267; C 0.396 2.139 -0.062; C 1.714 2.304 -0.773; C 2.707 1.165 -0.500; C 2.021 -0.168 -0.271; C 1.648 -0.645 1.017; H 2.864 0.045 2.652; H 1.221 -0.392 3.063; H 2.232 2.210 1.912; H 1.106 1.931 3.213; H -0.737 1.959 1.717; H -0.465 2.572 -0.571; H 1.506 2.340 -1.844; H 2.171 3.269 -0.520; H 3.337 1.403 0.361; H 3.385 1.079 -1.351; H 2.224 -0.923 -1.024; H 1.611 -1.724 1.145"}}, {"species": "EtCpH", "name": "1-ethylcyclopentadiene", "formula": "C7H10", "smiles": "CCC1=CC=CC1", "spin": "singlet"}], "notes_on_the_results": {"doubts": ["The reaction energy by ωB97M(2) lies 36 kJ/mol outside the range of ωB97M-V, PBE0-D3(BJ) and r²SCAN-D4. Either side may be wrong, as where one determinant describes a species badly."]}, "run_times": ["search over shapes, conformers and spins, with the learned potential OrbMol-v2, 4 runs (2 to 37 atoms): 10 to 482 s each on 4 vCPUs (AMD EPYC).", "PBE0-D3(BJ) relaxations and vibrations, in the DFT code (37 atoms): 825 s on 16 vCPUs (AMD EPYC).", "single points in four functionals, with PBE0's charges and bond orders, in the DFT code, 2 runs (37 to 39 atoms): 318 to 410 s each on 16 vCPUs (AMD EPYC).", "PBE0-D3(BJ) relaxations and vibrations, in the DFT code (2 atoms): 3 s on 4 vCPUs (AMD EPYC).", "single points in four functionals, with PBE0's charges and bond orders, in the DFT code (2 atoms): 10 s on 4 vCPUs (AMD EPYC).", "PBE0-D3(BJ) relaxations and vibrations, in the DFT code, 2 runs (17 to 22 atoms): 26 to 546 s each on 8 vCPUs (AMD EPYC).", "single points in four functionals, with PBE0's charges and bond orders, in the DFT code, 2 runs (17 to 22 atoms): 40 to 552 s each on 8 vCPUs (AMD EPYC).", "PBE0 single points without and with spin–orbit coupling, in the DFT code, 2 runs (37 to 39 atoms): 24 to 48 s each on 16 vCPUs (AMD EPYC).", "CCSD(T) in a triple-zeta basis, and MP2 in a quadruple-zeta one, in the DFT code, 2 runs (37 to 39 atoms): 180 to 267 s each on one H200.", "PBE0 single points without and with spin–orbit coupling, in the DFT code, 2 runs (2 to 17 atoms): 3 to 6 s each on 4 vCPUs (AMD EPYC).", "CCSD(T) in a triple-zeta basis, and MP2 in a quadruple-zeta one, in the DFT code (2 atoms): 3 s on 4 vCPUs (AMD EPYC).", "PBE0 single points without and with spin–orbit coupling, in the DFT code (22 atoms): 22 s on 8 vCPUs (AMD EPYC).", "CCSD(T) in a triple-zeta basis, and MP2 in a quadruple-zeta one, in the DFT code (22 atoms): 533 s on 32 vCPUs (AMD EPYC).", "CCSD(T) in a triple-zeta basis, and MP2 in a quadruple-zeta one, in the DFT code (17 atoms): 94 s on 16 vCPUs (AMD EPYC).", "search for the saddle point, with the learned potential OrbMol-v2 (39 atoms): 1,126 s on 4 vCPUs (AMD EPYC).", "PBE0-D3(BJ) saddle search and vibrations, in the DFT code (39 atoms): 756 s on 16 vCPUs (AMD EPYC)."]}